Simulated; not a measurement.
{"formula": "La2Rh4GaGe3", "space_group": "P-4m2", "property": "electric field gradients and quadrupole couplings", "method": {"name": "r²SCAN", "program": "dft", "known_error": "In our tests on 74 crystals, 83 quadrupole couplings of various elements lay typically 10% from the measured ones, and within 25% four times in five, though small ones can be far off."}, "notes": ["The gradients are for atoms at rest. Vzz is the tensor's principal value of largest size. A coupling is the size of eQVzz/h, for the isotope's tabulated quadrupole moment Q (Stone, IAEA, INDC(NDS)-0833, 2021). A site's number counts its element's sites in the structure's order."], "caution": "Some of these results are doubtful; see the notes after them.", "values": {"sites": {"La": {"Vzz_1e21_V_per_m2": 3.5, "asymmetry": 0.22, "isotope": "139La", "quadrupole_coupling_size_MHz": 17.4, "highest_NQR_line_MHz": 3.72}, "Rh1": {"Vzz_1e21_V_per_m2": 0.98, "asymmetry": 0.0}, "Rh2": {"Vzz_1e21_V_per_m2": 1.48, "asymmetry": 0.0}, "Rh3": {"Vzz_1e21_V_per_m2": 5.5, "asymmetry": 0.03}, "Ga": {"Vzz_1e21_V_per_m2": -2.7, "asymmetry": 0.0, "Vzz_axis": "along c", "isotope": "69Ga", "quadrupole_coupling_size_MHz": 11.2, "highest_NQR_line_MHz": 5.58}, "Ge1": {"Vzz_1e21_V_per_m2": -5.47, "asymmetry": 0.0, "isotope": "73Ge", "quadrupole_coupling_size_MHz": 25.9, "highest_NQR_line_MHz": 4.32}, "Ge2": {"Vzz_1e21_V_per_m2": -4.63, "asymmetry": 0.15, "isotope": "73Ge", "quadrupole_coupling_size_MHz": 21.9, "highest_NQR_line_MHz": 3.65}}}, "structure": {"cell": {"a": 4.276, "c": 10.172}, "sites": [["La", "2g", 0, 0.5, 0.2537], ["Rh", "1a", 0, 0, 0], ["Rh", "1b", 0.5, 0.5, 0], ["Rh", "2g", 0, 0.5, 0.6299], ["Ga", "1c", 0.5, 0.5, 0.5], ["Ge", "1d", 0, 0, 0.5], ["Ge", "2g", 0, 0.5, 0.8731]], "relaxed_in": "r²SCAN", "starting_structure": "a calculated one from the Alexandria database"}, "ground_state": {"method": "r²SCAN", "program": "dft", "energy_above_hull_meV_per_atom": 16, "magnetic_order": "none"}, "notes_on_the_results": {"notes": ["By Löwdin's projections, Ga's p orbital along the axis of Vzz holds 0.76 electrons, and the two across it 0.68 each on average. These counts move charge from anions to cations, so they compare only between sites with like neighbours, and to about 0.03 electron. In our tests an imbalance of under 0.2 electron followed the gradient poorly.", "At La, Rh1, Rh2, Rh3, Ge1 and Ge2, a coarser mesh of k-points may change the gradient by up to a quarter, or by 0.04 × 10²¹ V/m² where it is small."]}, "run_times": {"this_property": ["r²SCAN single point with electric field gradients (10 atoms, 2,250 k-points): 36 s on 16 vCPUs (AMD EPYC).", "r²SCAN single point with electric field gradients (10 atoms, 968 k-points): 49 s on 4 vCPUs (AMD EPYC).", "r²SCAN single point (10 atoms, 486 k-points): 34 s on 4 vCPUs (AMD EPYC).", "Together these used 15 vCPU-minutes."]}}